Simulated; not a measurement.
{"series": "A free film of a compound in the phase monoclinic (P2₁/c) with (-101) faces, 8 layers of cations thick, at its crystal's own lattice, with 4 × (H2O taken up) on each face of the cell", "what_changes": "the compound", "about": "These values are gathered from the members' own records, and the series may have further members that aren't given here. A pair of members is compared in the methods that have both. The methods disagree on it if two put it in opposite orders, each by more than any stated margin, and it's otherwise too close to tell if one is within that margin. Signs are counted likewise. A percentage is null where the mean size is within the margin. Agreement between methods doesn't show that they're right.", "quantities": [{"quantity": "the mean surface energy of its two faces, against free H2O at 0 K, in J/m²", "methods_and_checks": ["Single points, in VASP unless another code is named, on r²SCAN+rVV10 structures that the learned potential PET-MAD searched, at 0 K with static nuclei. One-shot HSE06 is HSE06's energy and levels on r²SCAN+rVV10's orbitals, without self-consistency. r²SCAN+rVV10's adsorption energies of water, with no vibrations, against 10 heats measured on oxides' powders: 39% off on average (our mark is 25%), and 10 are too large in size; the changes between them are 59% off (mark 50%), and 26 of 33 go the right way. This missed our marks. r²SCAN+rVV10's adsorption energies of water and ammonia, with no vibrations, against 6 from thermal desorption off single faces of TiO2 and MgO: 24% off on average (our mark is 25%), and 5 are too large in size; the changes between them are 40% off (mark 50%), and 6 of 6 go the right way. This met our marks. r²SCAN+rVV10's surface energies with water, against 7 measured on powders: 62% off on average (our mark is 25%), and 0 are too large in size; the changes between them are 92% off (mark 50%), and 13 of 17 go the right way. This missed our marks. A search with twice the effort, from another seed, found a lower form, by over 0.02 J/m², in 3 of 34 films with an ending or moved ions that keep their phase. The largest gain was 0.09 J/m², or 8% of their mean surface energy. The records give the forms so found, but a film with no such start may have missed as much."], "members": [{"member": "HfO2", "note": "Some of its molecules are on no cation, and its levels depend on how those are turned, so they aren't compared.", "r²SCAN+rVV10": -0.642, "r²SCAN": -0.635, "PBEsol": -0.724, "LDA": -1.191, "one-shot HSE06": -0.459}, {"member": "ZrO2", "note": "Some of its molecules are on no cation, and its levels depend on how those are turned, so they aren't compared.", "r²SCAN+rVV10": -0.634, "r²SCAN": -0.622, "PBEsol": -0.702, "LDA": -1.151, "one-shot HSE06": -0.449}, {"member": "Hf0.5Zr0.5O2", "note": "Some of its molecules are on no cation, and its levels depend on how those are turned, so they aren't compared.", "r²SCAN+rVV10": -0.629, "r²SCAN": -0.619, "PBEsol": -0.709, "LDA": -1.167, "one-shot HSE06": -0.448}], "agreement": {"margin": 0.02, "all methods": {"on_each_member's_sign": {"agree": 3, "disagree": 0}, "on_each_pair's_order": {"agree": 0, "disagree": 0, "too_close_to_tell": 3}}, "r²SCAN against r²SCAN+rVV10": {"on_each_member's_sign": {"agree": 3, "disagree": 0}, "on_each_pair's_order": {"agree": 0, "disagree": 0, "too_close_to_tell": 3}, "mean_difference": 0.00967, "mean_absolute_difference_as_percent_of_the_mean_size": 1.5, "mean_absolute_difference_in_changes_between_members_as_percent_of_their_mean_size": null}, "PBEsol against r²SCAN+rVV10": {"on_each_member's_sign": {"agree": 3, "disagree": 0}, "on_each_pair's_order": {"agree": 0, "disagree": 0, "too_close_to_tell": 3}, "mean_difference": -0.0767, "mean_absolute_difference_as_percent_of_the_mean_size": 12.1, "mean_absolute_difference_in_changes_between_members_as_percent_of_their_mean_size": null}, "LDA against r²SCAN+rVV10": {"on_each_member's_sign": {"agree": 3, "disagree": 0}, "on_each_pair's_order": {"agree": 0, "disagree": 0, "too_close_to_tell": 3}, "mean_difference": -0.535, "mean_absolute_difference_as_percent_of_the_mean_size": 84.2, "mean_absolute_difference_in_changes_between_members_as_percent_of_their_mean_size": null}, "one-shot HSE06 against r²SCAN+rVV10": {"on_each_member's_sign": {"agree": 3, "disagree": 0}, "on_each_pair's_order": {"agree": 0, "disagree": 0, "too_close_to_tell": 3}, "mean_difference": 0.183, "mean_absolute_difference_as_percent_of_the_mean_size": 28.8, "mean_absolute_difference_in_changes_between_members_as_percent_of_their_mean_size": null}}}, {"quantity": "the film's energy over the compound's usual crystal, against free H2O at 0 K, in meV per cation", "methods_and_checks": ["Single points, in VASP unless another code is named, on r²SCAN+rVV10 structures that the learned potential PET-MAD searched, at 0 K with static nuclei. One-shot HSE06 is HSE06's energy and levels on r²SCAN+rVV10's orbitals, without self-consistency. r²SCAN+rVV10's adsorption energies of water, with no vibrations, against 10 heats measured on oxides' powders: 39% off on average (our mark is 25%), and 10 are too large in size; the changes between them are 59% off (mark 50%), and 26 of 33 go the right way. This missed our marks. r²SCAN+rVV10's adsorption energies of water and ammonia, with no vibrations, against 6 from thermal desorption off single faces of TiO2 and MgO: 24% off on average (our mark is 25%), and 5 are too large in size; the changes between them are 40% off (mark 50%), and 6 of 6 go the right way. This met our marks. r²SCAN+rVV10's surface energies with water, against 7 measured on powders: 62% off on average (our mark is 25%), and 0 are too large in size; the changes between them are 92% off (mark 50%), and 13 of 17 go the right way. This missed our marks. A search with twice the effort, from another seed, found a lower form, by over 0.02 J/m², in 3 of 34 films with an ending or moved ions that keep their phase. The largest gain was 0.09 J/m², or 8% of their mean surface energy. The records give the forms so found, but a film with no such start may have missed as much."], "members": [{"member": "HfO2", "note": "Some of its molecules are on no cation, and its levels depend on how those are turned, so they aren't compared.", "r²SCAN+rVV10": -173.7, "r²SCAN": -171.7, "PBEsol": -196.1, "LDA": -322.4, "one-shot HSE06": -124.3}, {"member": "ZrO2", "note": "Some of its molecules are on no cation, and its levels depend on how those are turned, so they aren't compared.", "r²SCAN+rVV10": -175.1, "r²SCAN": -171.8, "PBEsol": -193.7, "LDA": -317.6, "one-shot HSE06": -124.0}, {"member": "Hf0.5Zr0.5O2", "note": "Some of its molecules are on no cation, and its levels depend on how those are turned, so they aren't compared.", "r²SCAN+rVV10": -171.9, "r²SCAN": -169.3, "PBEsol": -193.8, "LDA": -318.9, "one-shot HSE06": -122.3}], "agreement": {"margin": 3.0, "all methods": {"on_each_member's_sign": {"agree": 3, "disagree": 0}, "on_each_pair's_order": {"agree": 0, "disagree": 0, "too_close_to_tell": 3}}, "r²SCAN against r²SCAN+rVV10": {"on_each_member's_sign": {"agree": 3, "disagree": 0}, "on_each_pair's_order": {"agree": 0, "disagree": 0, "too_close_to_tell": 3}, "mean_difference": 2.63, "mean_absolute_difference_as_percent_of_the_mean_size": 1.5, "mean_absolute_difference_in_changes_between_members_as_percent_of_their_mean_size": null}, "PBEsol against r²SCAN+rVV10": {"on_each_member's_sign": {"agree": 3, "disagree": 0}, "on_each_pair's_order": {"agree": 0, "disagree": 0, "too_close_to_tell": 3}, "mean_difference": -21.0, "mean_absolute_difference_as_percent_of_the_mean_size": 12.1, "mean_absolute_difference_in_changes_between_members_as_percent_of_their_mean_size": null}, "LDA against r²SCAN+rVV10": {"on_each_member's_sign": {"agree": 3, "disagree": 0}, "on_each_pair's_order": {"agree": 0, "disagree": 0, "too_close_to_tell": 3}, "mean_difference": -146.0, "mean_absolute_difference_as_percent_of_the_mean_size": 84.2, "mean_absolute_difference_in_changes_between_members_as_percent_of_their_mean_size": null}, "one-shot HSE06 against r²SCAN+rVV10": {"on_each_member's_sign": {"agree": 3, "disagree": 0}, "on_each_pair's_order": {"agree": 0, "disagree": 0, "too_close_to_tell": 3}, "mean_difference": 50.0, "mean_absolute_difference_as_percent_of_the_mean_size": 28.8, "mean_absolute_difference_in_changes_between_members_as_percent_of_their_mean_size": null}}}, {"quantity": "the energy of the change from the bare film, against free H2O at 0 K, in eV for each (H2O taken up)", "methods_and_checks": ["Single points, in VASP unless another code is named, on r²SCAN+rVV10 structures that the learned potential PET-MAD searched, at 0 K with static nuclei. One-shot HSE06 is HSE06's energy and levels on r²SCAN+rVV10's orbitals, without self-consistency. r²SCAN+rVV10's adsorption energies of water, with no vibrations, against 10 heats measured on oxides' powders: 39% off on average (our mark is 25%), and 10 are too large in size; the changes between them are 59% off (mark 50%), and 26 of 33 go the right way. This missed our marks. r²SCAN+rVV10's adsorption energies of water and ammonia, with no vibrations, against 6 from thermal desorption off single faces of TiO2 and MgO: 24% off on average (our mark is 25%), and 5 are too large in size; the changes between them are 40% off (mark 50%), and 6 of 6 go the right way. This met our marks. r²SCAN+rVV10's surface energies with water, against 7 measured on powders: 62% off on average (our mark is 25%), and 0 are too large in size; the changes between them are 92% off (mark 50%), and 13 of 17 go the right way. This missed our marks. A search with twice the effort, from another seed, found a lower form, by over 0.02 J/m², in 3 of 34 films with an ending or moved ions that keep their phase. The largest gain was 0.09 J/m², or 8% of their mean surface energy. The records give the forms so found, but a film with no such start may have missed as much."], "members": [{"member": "HfO2", "note": "Some of its molecules are on no cation, and its levels depend on how those are turned, so they aren't compared.", "r²SCAN+rVV10": -1.349, "r²SCAN": -1.218, "PBEsol": -1.202, "LDA": -1.572, "one-shot HSE06": -1.046}, {"member": "ZrO2", "note": "Some of its molecules are on no cation, and its levels depend on how those are turned, so they aren't compared.", "r²SCAN+rVV10": -1.263, "r²SCAN": -1.153, "PBEsol": -1.128, "LDA": -1.473, "one-shot HSE06": -1.003}, {"member": "Hf0.5Zr0.5O2", "note": "Some of its molecules are on no cation, and its levels depend on how those are turned, so they aren't compared.", "r²SCAN+rVV10": -1.288, "r²SCAN": -1.174, "PBEsol": -1.154, "LDA": -1.5, "one-shot HSE06": -1.018}], "agreement": {"margin": 0.03, "all methods": {"on_each_member's_sign": {"agree": 3, "disagree": 0}, "on_each_pair's_order": {"agree": 1, "disagree": 0, "too_close_to_tell": 2}}, "r²SCAN against r²SCAN+rVV10": {"on_each_member's_sign": {"agree": 3, "disagree": 0}, "on_each_pair's_order": {"agree": 2, "disagree": 0, "too_close_to_tell": 1}, "mean_difference": 0.118, "mean_absolute_difference_as_percent_of_the_mean_size": 9.1, "mean_absolute_difference_in_changes_between_members_as_percent_of_their_mean_size": 24.4}, "PBEsol against r²SCAN+rVV10": {"on_each_member's_sign": {"agree": 3, "disagree": 0}, "on_each_pair's_order": {"agree": 2, "disagree": 0, "too_close_to_tell": 1}, "mean_difference": 0.139, "mean_absolute_difference_as_percent_of_the_mean_size": 10.7, "mean_absolute_difference_in_changes_between_members_as_percent_of_their_mean_size": 15.1}, "LDA against r²SCAN+rVV10": {"on_each_member's_sign": {"agree": 3, "disagree": 0}, "on_each_pair's_order": {"agree": 2, "disagree": 0, "too_close_to_tell": 1}, "mean_difference": -0.215, "mean_absolute_difference_as_percent_of_the_mean_size": 16.5, "mean_absolute_difference_in_changes_between_members_as_percent_of_their_mean_size": 15.1}, "one-shot HSE06 against r²SCAN+rVV10": {"on_each_member's_sign": {"agree": 3, "disagree": 0}, "on_each_pair's_order": {"agree": 1, "disagree": 0, "too_close_to_tell": 2}, "mean_difference": 0.278, "mean_absolute_difference_as_percent_of_the_mean_size": 21.4, "mean_absolute_difference_in_changes_between_members_as_percent_of_their_mean_size": 50.0}}}, {"quantity": "the mean surface stress, in N/m", "methods_and_checks": ["Single points, in VASP unless another code is named, on r²SCAN+rVV10 structures that the learned potential PET-MAD searched, at 0 K with static nuclei. One-shot HSE06 is HSE06's energy and levels on r²SCAN+rVV10's orbitals, without self-consistency. It hasn't been checked against measurements. A search with twice the effort, from another seed, found a lower form, by over 0.02 J/m², in 3 of 34 films with an ending or moved ions that keep their phase. The largest gain was 0.09 J/m², or 8% of their mean surface energy. The records give the forms so found, but a film with no such start may have missed as much."], "members": [{"member": "HfO2", "note": "Some of its molecules are on no cation, and its levels depend on how those are turned, so they aren't compared.", "r²SCAN+rVV10": 0.19}, {"member": "ZrO2", "note": "Some of its molecules are on no cation, and its levels depend on how those are turned, so they aren't compared.", "r²SCAN+rVV10": 0.3}, {"member": "Hf0.5Zr0.5O2", "note": "Some of its molecules are on no cation, and its levels depend on how those are turned, so they aren't compared.", "r²SCAN+rVV10": 0.24}]}]}